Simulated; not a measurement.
{"formula": "AgCrHfS4", "space_group": "P2/m", "property": "refractive index and optical absorption", "method": {"name": "r²SCAN by independent particles, moved to HSE06's gap, without excitons, local fields, phonons or spin–orbit coupling", "program": "dft", "known_error": "We have no test on magnets, and in our tests on 54 other crystals with direct gaps over 1.2 eV, it missed the refractive index measured below the gap by 3% on average."}, "notes": ["In a magnet one shift for all transitions is crude, and those within an ion's own shell, which colour many such crystals, are missing.", "HSE06 can open a false gap in a magnetic chalcogenide, pnictide or intermetallic compound of V, Cr, Fe, Co or Ni that is really a metal, or make a real gap far too wide: in one of our tests three times the measured one.", "The onsets share the error of HSE06's gap. In our tests on 44 magnetic insulators of 3d metals, HSE06 missed the measured gap, mostly an edge of absorption, by 0.7 eV on average, and was usually too wide.", "The remaining notes are on the crystal's structure and ground state.", "r²SCAN can choose the wrong magnetic order, or give one to a crystal that really has none."], "caution": "Some of these results are doubtful; see the notes after them.", "structure": {"cell": {"a": 6.128, "b": 3.604, "c": 12.964, "beta": 86.31}, "sites": [["Ag", "1a", 0, 0, 0], ["Ag", "1h", 0.5, 0.5, 0.5], ["Cr", "2m", 0.0385, 0, 0.7478], ["Hf", "2n", 0.5268, 0.5, 0.7541], ["S", "2m", 0.2788, 0, 0.3569], ["S", "2m", 0.3437, 0, 0.8648], ["S", "2n", 0.1309, 0.5, 0.1461], ["S", "2n", 0.2011, 0.5, 0.6432]], "relaxed_in": "r²SCAN", "starting_structure": "a calculated one from the Materials Project"}, "values": {"refractive_index_at_long_wavelengths": 2.9, "electronic_permittivity": 8.43, "refractive_index_at_589_nm": 3.55, "refractive_index_at_589_nm_by_polarisation": {"at 11° from c": 3.25, "at 15° from a": 3.6, "along b": 3.79}, "birefringence_at_long_wavelengths": 0.189, "birefringence_at_589_nm": 0.54, "abbe_number": null, "onset_of_direct_absorption_at_1_per_μm_eV": 1.85, "onset_above_band_gap_eV": 0.12, "onset_of_direct_absorption_at_10_per_μm_eV": 2.35, "direct_absorption_at_589_nm_per_μm": 2.7, "efficiency_of_an_ideal_solar_cell_0.5_μm_thick_by_direct_absorption_percent": 23.2}, "ground_state": {"method": "r²SCAN", "program": "dft", "energy_above_hull_meV_per_atom": 28, "magnetic_order": "antiferromagnetic"}, "notes_on_the_results": {"notes": ["Every transition is moved up by 0.54 eV, which makes the least direct gap 1.79 eV, as in HSE06. The band gap in HSE06 is 1.73 eV, and without phonons nothing is absorbed between the two.", "The transition across r²SCAN's least direct gap is weak: its Kane energy 2|p|²/m is 0.27 eV, as a mean over polarisations. The first transition at that point whose mean Kane energy is 1 eV or more lies 0.69 eV higher.", "Some polarisation reaches 1 per μm at 1.80 eV, and at 2.22 eV all of them do, a spread of 0.42 eV. The first polarisation lies at 41° from a and the last at 41° from c, 86° apart.", "Up to 9 eV, the mean ε₂, smoothed by 0.1 eV, has a peak of 8.7 at 3.2 eV.", "Light of 589 nm lies above the direct gap, so the index there is the real part of a complex one, which we haven't tested and which can change fast with the wavelength. The mean index rises by 0.3549 from 656 to 486 nm, for an Abbe number of 7.2, which doesn't count, since the crystal absorbs at or near those wavelengths.", "Sunlight (AM1.5G) offers 21.6 mA/cm² above the band gap of 1.73 eV, of which a film 500 nm thick on a mirror, with no reflection at its front, absorbs 17.6 by direct transitions. With only the radiative loss of a perfect absorber with that gap, a film's efficiency would be 23.2%.", "The remaining notes are on the crystal's structure and ground state.", "Another structure of this formula, one from the Materials Project in space group Imma, lies 24 meV per atom below the crystal.", "Without a U, the gap in r²SCAN of a compound with moments on an open d shell can be several times too narrow."]}, "run_times": {"this_property": ["HSE06 single point with band energies (28 atoms, 18 k-points, bands at 11 k-points, spin-polarised): 95 s on 32 vCPUs (Intel Xeon).", "r²SCAN single point with independent-particle optics (28 atoms, 72 k-points, 315 bands, k·p interpolation between the k-points, spin-polarised): 4.9 min on 16 vCPUs (Intel Xeon).", "r²SCAN single point with independent-particle optics (28 atoms, 72 k-points, 1 k-point for the optics, 80 empty bands, spin-polarised): 87 s on 16 vCPUs (Intel Xeon).", "Together these used 2.5 vCPU-hours."]}}